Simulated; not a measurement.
{"formula": "ZrW2O8", "space_group": "P2_13", "property": "point defect", "of": {"defect": "Er on Zr's site"}, "method": {"name": "r²SCAN supercell at one k-point, searched from several starting structures in PBEsol, corrected for its size, and set against HSE06's band edges, with the 4f electrons of Er held in the core, as many as Er³⁺ has", "program": "VASP 6.6.1, with our DFT code for the band edges and the permittivity, and pydefect 0.10.1 for the correction", "known_error": "This sort of defect wasn't checked systematically, but donors' levels deeper than 0.1 eV were 0.4 eV from measured ones on average, and anion vacancies' 0.6 eV; any level at which the 4f shell of Er gains or loses an electron is missing, and so is any charge that needs one, and localised holes were up to 0.8 eV too deep; formation energies were 0.5 eV off for Schottky and Frenkel pairs, nearly all in halides, and a like calculation of neutral oxygen vacancies was 0.8 eV off."}, "notes": ["The 4f electrons of Er are held in the core, so any band edge, level or trapping that they would bring is left out.", "This Er has no valence electron left to give once the defect's charge is −1, so at +3 the further holes are on the host's atoms. Only the nearest neighbours are listed, so longer bonds may be left out. In such a compound of W, HSE06's gap may be too wide as well as too narrow, and the levels' depths err with it. The edges' error also passes into the formation energies of charged states, and of those with a shallow or localised carrier.", "The remaining notes are on the crystal's structure and ground state.", "In a wide-gap oxide of Ti, V, Nb, Ta, Mo or W, the gap in r²SCAN is typically 0 to 15% below the measured edge of absorption, by our tests."], "caution": "Some of these results are doubtful; see the notes after them.", "structure": {"cell": {"a": 9.21}, "sites": [["Zr", "4a", 0.2516, 0.2516, 0.2516], ["W", "4a", 0.5914, 0.5914, 0.5914], ["W", "4a", 0.8497, 0.8497, 0.8497], ["O", "4a", 0.484, 0.484, 0.484], ["O", "4a", 0.7409, 0.7409, 0.7409], ["O", "12b", 0.036, 0.8064, 0.8166], ["O", "12b", 0.0442, 0.3036, 0.188]], "relaxed_in": "r²SCAN", "starting_structure": "a measured one from the Crystallography Open Database"}, "values": {"host_band_gap_eV": 5.18, "stable_charges": null, "transition_levels": [{"charges": "+1/0", "above_valence_band_eV": null, "below_conduction_band_eV": null}, {"charges": "0/-1", "above_valence_band_eV": 1.49, "below_conduction_band_eV": 3.7, "kind": "hole localised at the defect"}], "formation_energy_with_fermi_level_at_valence_band_top_eV": {"+1": null, "0": 1.79, "-1": 3.27}, "formation_energy_with_fermi_level_in_mid_gap_eV": 0.68, "growth_for_these_energies": {"favours_the_defect": "most", "chemical_potentials_from_elements_at_0_K_eV": {"Er": -8.99, "Zr": -9.03}, "in_equilibrium_with": ["the phases into which the crystal would decompose, in its place", "O₂ gas at 1000 K and 1 bar", "solid WO₃ from the Materials Project", "solid ZrO₂ from the Materials Project", "solid Er₂W₃O₁₂ from the Materials Project"]}, "unpaired_electrons_outside_4f_shells": {"+1": 0, "0": 1, "-1": 0}, "capture_of_a_carrier": {"charge_before": 0, "captures": "electron", "zero_phonon_line_eV": 3.7, "relaxation_energy_eV": 1.55, "mean_phonon_energy_meV": 59, "huang_rhys_factor": 26.0, "classical_barrier_to_nonradiative_capture_eV": 0.75, "emission_peak_if_radiative_eV": 2.15, "emission_width_at_300_K_eV": 0.79}}, "ground_state": {"method": "r²SCAN", "program": "our DFT code", "energy_above_hull_meV_per_atom": 47, "magnetic_order": "none"}, "notes_on_the_results": {"notes": ["Charges from +3 to −1 were calculated, in a supercell of 88 atoms whose images lie 13.0 Å apart. There, at one mean-value k-point, away from Γ, VASP relaxed 20 defect structures with PBEsol, and then, with r²SCAN, the best at each charge that the defect held. A relaxation stops, often at its first step in the second functional, once it is predicted to gain under 4 meV more in the first or 8 meV in the second, and that gain is counted. One that runs out of steps may have up to 50 meV left. The size correction (after Kumagai and Oba) uses a static permittivity of 11.5.", "Aligned by the mean electrostatic potential, HSE06's valence-band top lies 0.70 eV below r²SCAN's, and its conduction-band bottom 0.38 eV above r²SCAN's, whose gap is 4.11 eV with the supercell's settings. These values leave out spin–orbit coupling, which narrows the ground state's gap by 0.04 eV. Unless it is said below, a deep level stays put while those edges move, so its depth changes by that edge's shift.", "At the level (0/−1) the hole is localised on a pair of O that were 2.75 Å apart. Its energy is taken from the orbital that it empties, in the distorted cell with that orbital filled, since r²SCAN would spread it out, and moves with the valence-band top from r²SCAN to HSE06.", "At a charge of −1, it has 6 O at 2.18 to 2.21 Å, where Zr had 6 O at 2.05 to 2.11 Å. At a charge of +2, with one unpaired electron and 86% of the atoms' spin on two O, it has 7 O at 2.18 to 2.61 Å, where Zr had 6 O at 2.05 to 2.11 Å (of which 1 O is now 3.38 Å away), and 2 O atoms have moved 2.6 to 3.2 Å off their sites, and two O have formed a bond of 1.34 Å. At a charge of +3, it has 6 O at 2.13 to 2.38 Å, where Zr had 6 O at 2.05 to 2.11 Å (of which 2 O are now 3.39 to 3.88 Å away), and lies 0.8 Å off the site, and 3 O atoms have moved 2.3 to 2.8 Å off their sites, and two O have formed a bond of 1.45 Å. At a charge of 0 the defect has the localised hole. It is shared by two O, which close from 2.75 to 2.38 Å and hold 50% and 40% of its orbital.", "At a charge of +1 it or the atoms near it can rearrange, but the best such structure that was found misses being stable by 0.54 eV where it comes nearest: it has 7 O at 2.16 to 2.34 Å, where Zr had 6 O at 2.05 to 2.11 Å (of which 1 O is now 3.33 Å away), and 2 O atoms have moved 2.5 to 3.2 Å off their sites, and two O have formed a bond of 1.46 Å.", "These energies put the crystal 47 meV per atom above its competing phases of other formulas, so it is taken as level with them, which narrows the chemical potentials' range or fixes them.", "At a charge of 0 the defect can capture an electron from the conduction-band bottom, which frees 3.70 eV. The atoms then move, by 5.4 amu^½ Å in mass-weighted distance, and give 1.55 eV to phonons, so the emission peaks at 2.15 eV. Of that relaxation, 0.31 eV is the correction for the cell's size, mostly for the ions' polarisation beyond it. The motion and its forces are only those within the cell. By the forces that set off that motion, the phonons' mean energy is 59 meV, and so the Huang–Rhys factor is 26. That makes the band 0.71 eV wide at half its height in the cold, and 0.79 eV at 300 K. The two states' parabolas cross 0.75 eV up, which is the classical barrier to capture without light. Any error in HSE06's gap passes into these energies. Stiff modes rule the phonons' mean energy, so the Huang–Rhys factor is a lower bound. This isn't the light of a transition within Er's own d or f shells, which wasn't calculated. The electron is taken from its band's edge, though by this method it first traps itself in this crystal, by 0.49 eV, which would lower the zero-phonon line by as much. In our tests in GaN, this method's emission peaks were 0.15 to 0.9 eV too low.", "At a charge of +2, but for the move of the valence-band top to HSE06's, holes are bound hardly more deeply than in the perfect crystal, if at all, and may lie on the host. So that charge isn't counted. The closed shell at a charge of +1 came out unstable beside a stable open one, from whose structure it wasn't started. So a lower form or spin of it may have been missed, and its energy and levels aren't settled. By this method a hole also traps itself in the perfect crystal, by 1.04 eV, so no more than the rest of its depth binds it to the defect. Whether a charge more positive than +1 is stable isn't known, since that turns on an energy that this method can't give.", "These numbers aren't settled, and are only for information. The charges that came out stable are +3, +2, 0 and −1. With the Fermi level at the valence-band top, the formation energy came out at −1.96 eV at a charge of +3, −0.99 eV at +2 and 0.93 eV at +1. Counted from the valence-band top, the runs put the level (+3/+2) at 0.97 eV and the level (+2/0) at 1.39 eV.", "O₂ is taken as no richer than at 1000 K and 1 bar, and all else is at 0 K. With the Fermi level less than 1.91 eV below the conduction-band bottom its energy is below zero, so it would form until it had pushed the Fermi level back.", "The remaining notes are on the crystal's structure and ground state.", "Another structure of this formula, one built by analogy with a form of ZrMo₂O₈, in space group C2/m, lies 5 meV per atom below the crystal."]}, "run_times": {"this_property": ["Our DFT code, HSE06 single point with band energies (44 atoms, 2×2×2 k-mesh, bands at 1 k-point): 3.4 min on 16 vCPUs (AMD EPYC).", "Our DFT code, r²SCAN single point with band energies (44 atoms, 32 k-points, bands at 4 k-points): 14 s on 16 vCPUs (AMD EPYC).", "Our DFT code, r²SCAN DFPT Γ-point phonons, permittivity and Born charges with their ground state (44 atoms, 3×3×3 k-mesh, further k-points of its own for the field's response): 4.0 min on 16 vCPUs (AMD EPYC).", "pydefect, finite-size charge corrections, 30 runs: 2 s each on 4 vCPUs, summing to 60 s.", "Its runs, timed or not, include those on the perfect crystal, and any on an element, but not those behind its hull of competing phases."]}}